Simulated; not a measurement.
{"formula": "AlSiAs3", "space_group": "Pnma", "property": "electric field gradients and quadrupole couplings", "method": {"name": "r²SCAN", "program": "dft", "known_error": "In our tests on 74 crystals, 83 quadrupole couplings of various elements lay typically 10% from the measured ones, and within 25% four times in five, though small ones can be far off."}, "notes": ["The gradients are for atoms at rest. Vzz is the tensor's principal value of largest size. A coupling is the size of eQVzz/h, for the isotope's tabulated quadrupole moment Q (Stone, IAEA, INDC(NDS)-0833, 2021). A site's number counts its element's sites in the structure's order."], "caution": "Some of these results are doubtful; see the notes after them.", "structure": {"cell": {"a": 6.134, "b": 10.359, "c": 6.414}, "sites": [["Al", "4a", 0, 0, 0], ["Si", "4c", 0.0029, 0.25, 0.4375], ["As", "4c", 0.1124, 0.25, 0.0854], ["As", "8d", 0.1178, 0.0614, 0.6128]], "relaxed_in": "r²SCAN", "starting_structure": "a calculated one from the Alexandria database"}, "values": {"sites": {"Al": {"Vzz_1e21_V_per_m2": -2.19, "asymmetry": 0.34, "isotope": "27Al", "quadrupole_coupling_size_MHz": 7.75, "highest_NQR_line_MHz": 2.27}, "Si": {"Vzz_1e21_V_per_m2": -0.45, "asymmetry": 0.32}, "As1": {"Vzz_1e21_V_per_m2": 11.7, "asymmetry": 0.89, "Vzz_axis": "at 36° to its shortest bond (to Si)", "isotope": "75As", "quadrupole_coupling_size_MHz": 87.7, "highest_NQR_line_MHz": 49.3}, "As2": {"Vzz_1e21_V_per_m2": -17.2, "asymmetry": 0.89, "Vzz_axis": "at 85° to its shortest bond (to Si)", "isotope": "75As", "quadrupole_coupling_size_MHz": 129, "highest_NQR_line_MHz": 72.7}}}, "ground_state": {"method": "r²SCAN", "program": "dft", "energy_above_hull_meV_per_atom": 74, "magnetic_order": "none"}, "notes_on_the_results": {"notes": ["By Löwdin's projections, As1's p orbital along the axis of Vzz holds 1.05 electrons, and the two across it 1.29 each on average; As2's p orbital along the axis of Vzz holds 1.36 electrons, and the two across it 1.08 each on average. These counts move charge from anions to cations, so they compare only between sites with like neighbours, and to about 0.03 electron. In our tests such counts followed large changes of a gradient, but not always those of about 10%.", "Where the asymmetry is near 1, Vzz's sign and axis say little.", "The remaining notes are on the crystal's structure and ground state.", "In r²SCAN, a gap as narrow as this crystal's is often half the real one, or less."]}, "run_times": {"this_property": ["r²SCAN single point with electric field gradients (20 atoms, 90 k-points): 22 s on 4 vCPUs (AMD EPYC).", "r²SCAN single point (20 atoms, 90 k-points): 34 s on 4 vCPUs (AMD EPYC).", "Together these used 3.7 vCPU-minutes."]}}